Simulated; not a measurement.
{"formula": "C16H19IO3S", "space_group": "P-1", "property": "electric field gradients and quadrupole couplings", "method": {"name": "r²SCAN+rVV10", "program": "dft", "known_error": "In our tests on 74 crystals, 83 quadrupole couplings of various elements lay typically 10% from the measured ones, and within 25% four times in five, though small ones can be far off."}, "notes": ["The gradients are for atoms at rest. Vzz is the tensor's principal value of largest size. A coupling is the size of eQVzz/h, for the isotope's tabulated quadrupole moment Q (Stone, IAEA, INDC(NDS)-0833, 2021). A site's number counts its element's sites in the structure's order.", "Spin–orbit coupling is left out, which can move the gradients at and beside I. In our tests it moved some heavy elements' by next to nothing, and Bi's in Bi₂Se₃ by over half.", "Our tests had no ²H. Where water or a CH₃, NH₃ or NH₄ group turns, a measured coupling is an average, and can be far smaller.", "The remaining notes are on the crystal's structure and ground state.", "In a crystal of molecules, the gap in r²SCAN+rVV10 was typically 35 to 45% narrower than by G₀W₀ in our tests."], "caution": "Some of these results are doubtful; see the notes after them.", "values": {"sites": {"C1": {"Vzz_1e21_V_per_m2": 0.61, "asymmetry": 0.67}, "C2": {"Vzz_1e21_V_per_m2": -3.81, "asymmetry": 0.15}, "C3": {"Vzz_1e21_V_per_m2": 1.84, "asymmetry": 0.13}, "C4": {"Vzz_1e21_V_per_m2": 1.91, "asymmetry": 0.72}, "C5": {"Vzz_1e21_V_per_m2": 0.94, "asymmetry": 0.56}, "C6": {"Vzz_1e21_V_per_m2": -3.35, "asymmetry": 0.87}, "C7": {"Vzz_1e21_V_per_m2": 1.26, "asymmetry": 0.02}, "C8": {"Vzz_1e21_V_per_m2": -2.88, "asymmetry": 0.58}, "C9": {"Vzz_1e21_V_per_m2": 1.3, "asymmetry": 0.39}, "C10": {"Vzz_1e21_V_per_m2": 2.57, "asymmetry": 0.16}, "C11": {"Vzz_1e21_V_per_m2": 2.07, "asymmetry": 0.41}, "C12": {"Vzz_1e21_V_per_m2": -0.45, "asymmetry": 0.51}, "C13": {"Vzz_1e21_V_per_m2": 1.99, "asymmetry": 0.08}, "C14": {"Vzz_1e21_V_per_m2": 1.03, "asymmetry": 0.21}, "C15": {"Vzz_1e21_V_per_m2": -0.62, "asymmetry": 0.91}, "C16": {"Vzz_1e21_V_per_m2": 1.09, "asymmetry": 0.6}, "H1": {"Vzz_1e21_V_per_m2": 2.72, "asymmetry": 0.01, "isotope": "2H", "quadrupole_coupling_size_MHz": 0.188, "highest_NQR_line_MHz": 0.141}, "H2": {"Vzz_1e21_V_per_m2": 2.8, "asymmetry": 0.03, "isotope": "2H", "quadrupole_coupling_size_MHz": 0.193, "highest_NQR_line_MHz": 0.147}, "H3": {"Vzz_1e21_V_per_m2": 2.7, "asymmetry": 0.03, "isotope": "2H", "quadrupole_coupling_size_MHz": 0.187, "highest_NQR_line_MHz": 0.141}, "H4": {"Vzz_1e21_V_per_m2": 2.72, "asymmetry": 0.02, "isotope": "2H", "quadrupole_coupling_size_MHz": 0.188, "highest_NQR_line_MHz": 0.142}, "H5": {"Vzz_1e21_V_per_m2": 2.91, "asymmetry": 0.08, "isotope": "2H", "quadrupole_coupling_size_MHz": 0.201, "highest_NQR_line_MHz": 0.155}, "H6": {"Vzz_1e21_V_per_m2": 2.72, "asymmetry": 0.02, "isotope": "2H", "quadrupole_coupling_size_MHz": 0.188, "highest_NQR_line_MHz": 0.142}, "H7": {"Vzz_1e21_V_per_m2": 2.75, "asymmetry": 0.03, "isotope": "2H", "quadrupole_coupling_size_MHz": 0.19, "highest_NQR_line_MHz": 0.144}, "H8": {"Vzz_1e21_V_per_m2": 2.76, "asymmetry": 0.02, "isotope": "2H", "quadrupole_coupling_size_MHz": 0.19, "highest_NQR_line_MHz": 0.144}, "H9": {"Vzz_1e21_V_per_m2": 2.63, "asymmetry": 0.04, "isotope": "2H", "quadrupole_coupling_size_MHz": 0.182, "highest_NQR_line_MHz": 0.138}, "H10": {"Vzz_1e21_V_per_m2": 2.71, "asymmetry": 0.02, "isotope": "2H", "quadrupole_coupling_size_MHz": 0.187, "highest_NQR_line_MHz": 0.141}, "H11": {"Vzz_1e21_V_per_m2": 2.71, "asymmetry": 0.0, "isotope": "2H", "quadrupole_coupling_size_MHz": 0.188, "highest_NQR_line_MHz": 0.141}, "H12": {"Vzz_1e21_V_per_m2": 2.88, "asymmetry": 0.07, "isotope": "2H", "quadrupole_coupling_size_MHz": 0.199, "highest_NQR_line_MHz": 0.153}, "H13": {"Vzz_1e21_V_per_m2": 2.72, "asymmetry": 0.02, "isotope": "2H", "quadrupole_coupling_size_MHz": 0.188, "highest_NQR_line_MHz": 0.142}, "H14": {"Vzz_1e21_V_per_m2": 2.79, "asymmetry": 0.02, "isotope": "2H", "quadrupole_coupling_size_MHz": 0.193, "highest_NQR_line_MHz": 0.146}, "H15": {"Vzz_1e21_V_per_m2": 2.83, "asymmetry": 0.05, "isotope": "2H", "quadrupole_coupling_size_MHz": 0.195, "highest_NQR_line_MHz": 0.149}, "H16": {"Vzz_1e21_V_per_m2": 2.77, "asymmetry": 0.02, "isotope": "2H", "quadrupole_coupling_size_MHz": 0.191, "highest_NQR_line_MHz": 0.145}, "H17": {"Vzz_1e21_V_per_m2": 2.79, "asymmetry": 0.03, "isotope": "2H", "quadrupole_coupling_size_MHz": 0.193, "highest_NQR_line_MHz": 0.146}, "H18": {"Vzz_1e21_V_per_m2": 2.78, "asymmetry": 0.03, "isotope": "2H", "quadrupole_coupling_size_MHz": 0.192, "highest_NQR_line_MHz": 0.145}, "H19": {"Vzz_1e21_V_per_m2": 2.71, "asymmetry": 0.02, "isotope": "2H", "quadrupole_coupling_size_MHz": 0.187, "highest_NQR_line_MHz": 0.142}, "O1": {"Vzz_1e21_V_per_m2": 14.1, "asymmetry": 0.23, "isotope": "17O", "quadrupole_coupling_size_MHz": 8.75, "highest_NQR_line_MHz": 2.6}, "O2": {"Vzz_1e21_V_per_m2": 11.9, "asymmetry": 0.14, "isotope": "17O", "quadrupole_coupling_size_MHz": 7.39, "highest_NQR_line_MHz": 2.21}, "O3": {"Vzz_1e21_V_per_m2": 12.1, "asymmetry": 0.21, "isotope": "17O", "quadrupole_coupling_size_MHz": 7.46, "highest_NQR_line_MHz": 2.22}, "S": {"Vzz_1e21_V_per_m2": -2.71, "asymmetry": 0.5, "isotope": "33S", "quadrupole_coupling_size_MHz": 4.54, "highest_NQR_line_MHz": 2.36}, "I": {"Vzz_1e21_V_per_m2": 108, "asymmetry": 0.03, "Vzz_axis": "towards a neighbouring C", "isotope": "127I", "quadrupole_coupling_size_MHz": 1793, "highest_NQR_line_MHz": 538}}}, "structure": {"cell": {"a": 6.702, "b": 8.43, "c": 14.056, "alpha": 102.81, "beta": 99.87, "gamma": 90.95}, "sites": [["C", "2i", 0.0385, 0.213, 0.4225], ["C", "2i", 0.0542, 0.3589, 0.8017], ["C", "2i", 0.0758, 0.2618, 0.1061], ["C", "2i", 0.0873, 0.7506, 0.0906], ["C", "2i", 0.0878, 0.0347, 0.3894], ["C", "2i", 0.0995, 0.3299, 0.9556], ["C", "2i", 0.1134, 0.7302, 0.1911], ["C", "2i", 0.1128, 0.8181, 0.9384], ["C", "2i", 0.12, 0.4211, 0.7215], ["C", "2i", 0.1895, 0.3388, 0.0532], ["C", "2i", 0.1986, 0.8271, 0.0365], ["C", "2i", 0.2281, 0.3192, 0.477], ["C", "2i", 0.254, 0.0223, 0.3267], ["C", "2i", 0.3935, 0.4216, 0.0965], ["C", "2i", 0.3944, 0.3034, 0.4144], ["C", "2i", 0.4455, 0.1258, 0.3824], ["H", "2i", 0.0287, 0.7427, 0.6428], ["H", "2i", 0.0042, 0.3924, 0.6549], ["H", "2i", 0.0486, 0.0394, 0.652], ["H", "2i", 0.0769, 0.7787, 0.5303], ["H", "2i", 0.1364, 0.2659, 0.1833], ["H", "2i", 0.1429, 0.9861, 0.4545], ["H", "2i", 0.1509, 0.5532, 0.7453], ["H", "2i", 0.1901, 0.4466, 0.498], ["H", "2i", 0.1989, 0.0594, 0.2571], ["H", "2i", 0.2618, 0.3674, 0.7064], ["H", "2i", 0.2871, 0.2817, 0.5458], ["H", "2i", 0.3443, 0.8899, 0.0695], ["H", "2i", 0.3462, 0.3532, 0.3487], ["H", "2i", 0.4015, 0.5458, 0.086], ["H", "2i", 0.4315, 0.4262, 0.1757], ["H", "2i", 0.4382, 0.885, 0.6639], ["H", "2i", 0.4685, 0.6255, 0.5437], ["H", "2i", 0.5104, 0.3569, 0.0606], ["H", "2i", 0.507, 0.0817, 0.4486], ["O", "2i", 0.1839, 0.396, 0.8901], ["O", "2i", 0.3262, 0.7318, 0.3655], ["O", "2i", 0.4934, 0.8181, 0.2387], ["S", "2i", 0.3161, 0.8144, 0.2849], ["I", "2i", 0.2729, 0.9331, 0.8535]], "relaxed_in": "r²SCAN+rVV10", "starting_structure": "a measured one from the Crystallography Open Database"}, "ground_state": {"method": "r²SCAN+rVV10", "program": "dft", "energy_above_hull_meV_per_atom": 161, "magnetic_order": "none"}, "notes_on_the_results": {"notes": ["By Löwdin's projections, I's p orbital along the axis of Vzz holds 1.10 electrons, and the two across it 1.94 each on average. These counts move charge from anions to cations, so they compare only between sites with like neighbours, and to about 0.03 electron. In our tests such counts followed large changes of a gradient, but not always those of about 10%.", "Where the asymmetry is near 1, Vzz's sign and axis say little."]}, "run_times": {"this_property": ["r²SCAN+rVV10 single point with electric field gradients (80 atoms, 60 k-points): 59 s on 16 vCPUs (Intel Xeon).", "r²SCAN+rVV10 single point (80 atoms, 60 k-points): 47 s on 16 vCPUs (AMD EPYC).", "Together these used 28 vCPU-minutes."]}}